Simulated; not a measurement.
{"formula": "Y2AlB2", "space_group": "Cmmm", "property": "electric field gradients and quadrupole couplings", "method": {"name": "r²SCAN", "program": "dft", "known_error": "In our tests on 74 crystals, 83 quadrupole couplings of various elements lay typically 10% from the measured ones, and within 25% four times in five, though small ones can be far off."}, "notes": ["The gradients are for atoms at rest. Vzz is the tensor's principal value of largest size. A coupling is the size of eQVzz/h, for the isotope's tabulated quadrupole moment Q (Stone, IAEA, INDC(NDS)-0833, 2021)."], "caution": "Some of these results are doubtful; see the notes after them.", "structure": {"cell": {"a": 3.311, "b": 12.839, "c": 3.878}, "sites": [["Y", "4i", 0, 0.1369, 0], ["Al", "2c", 0.5, 0, 0.5], ["B", "4j", 0, 0.2793, 0.5]], "relaxed_in": "r²SCAN", "starting_structure": "a calculated one from the Open Quantum Materials Database"}, "values": {"sites": {"Y": {"Vzz_1e21_V_per_m2": 1.54, "asymmetry": 0.96}, "Al": {"Vzz_1e21_V_per_m2": 1.03, "asymmetry": 0.86, "Vzz_axis": "along b (towards a neighbouring B)", "isotope": "27Al", "quadrupole_coupling_size_MHz": 3.66, "highest_NQR_line_MHz": 0.99}, "B": {"Vzz_1e21_V_per_m2": 0.9, "asymmetry": 0.46, "isotope": "11B", "quadrupole_coupling_size_MHz": 0.887, "highest_NQR_line_MHz": 0.459}}}, "ground_state": {"method": "r²SCAN", "program": "dft", "energy_above_hull_meV_per_atom": 71, "magnetic_order": "none"}, "notes_on_the_results": {"notes": ["By Löwdin's projections, Al's p orbital along the axis of Vzz holds 0.66 electrons, and the two across it 0.80 each on average. These counts move charge from anions to cations, so they compare only between sites with like neighbours, and to about 0.03 electron. In our tests an imbalance of under 0.2 electron followed the gradient poorly.", "At Y and B, a coarser mesh of k-points may change the gradient by up to a quarter, or by 0.04 × 10²¹ V/m² where it is small.", "Where the asymmetry is near 1, Vzz's sign and axis say little."]}, "run_times": {"this_property": ["r²SCAN single point with electric field gradients (5 atoms, 5,100 k-points): 9 s on 16 vCPUs (AMD EPYC).", "r²SCAN single point with electric field gradients (5 atoms, 2,340 k-points): 12 s on 4 vCPUs (AMD EPYC).", "r²SCAN single point (5 atoms, 1,080 k-points): 9 s on 4 vCPUs (AMD EPYC).", "Together these used 3.8 vCPU-minutes."]}}